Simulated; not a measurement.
{"formula": "K2VBr2Cl4", "space_group": "I4/m", "property": "electric field gradients and quadrupole couplings", "method": {"name": "r²SCAN+U+rVV10 (U = 1 eV on V)", "program": "dft", "known_error": "In our tests on 74 crystals, none a known magnet or with a U, 83 quadrupole couplings lay typically 10% from the measured ones, but small ones can be far off, and in four salts with nearly degenerate d orbitals Fe's Mössbauer splittings were mostly 1.6 to 3 times too large."}, "notes": ["The gradients are for atoms at rest. Vzz is the tensor's principal value of largest size. A coupling is the size of eQVzz/h, for the isotope's tabulated quadrupole moment Q (Stone, IAEA, INDC(NDS)-0833, 2021).", "The gradients are those of the magnetic state, whose order, uneven filling of the orbitals or slight distortion can give a site a gradient or an asymmetry that the structure's symmetry forbids. Where it makes a site's atoms differ, the largest is given. An NQR line leaves out the hyperfine field of that order, which would split it.", "The remaining notes are on the crystal's structure and ground state.", "In our tests on five chlorides and bromides, the gap in r²SCAN with a U was up to 1.5 eV too narrow.", "r²SCAN+U+rVV10 can choose the wrong magnetic order, or give one to a crystal that really has none.", "A U can give moments to a compound with one d electron that really has none, as it does the metal SrVO₃, and VO₂, whose ions really pair.", "With a U, an order of the d orbitals can distort a crystal far more than it really does."], "caution": "The crystal's structure or ground state is in some doubt; see the notes after the results.", "values": {"sites": {"K": {"Vzz_1e21_V_per_m2": 0.183, "asymmetry": 0.17, "isotope": "39K", "quadrupole_coupling_size_MHz": 0.267, "highest_NQR_line_MHz": 0.134}, "V": {"Vzz_1e21_V_per_m2": 8.12, "asymmetry": 0.57, "isotope": "51V", "quadrupole_coupling_size_MHz": 10.2, "highest_NQR_line_MHz": 2.11}, "Br": {"Vzz_1e21_V_per_m2": 24.1, "asymmetry": 0.24, "isotope": "79Br", "quadrupole_coupling_size_MHz": 180, "highest_NQR_line_MHz": 91.0}, "Cl": {"Vzz_1e21_V_per_m2": 10.6, "asymmetry": 0.02, "Vzz_axis": "at right angles to c (towards a neighbouring V)", "isotope": "35Cl", "quadrupole_coupling_size_MHz": 20.9, "highest_NQR_line_MHz": 10.4}}}, "structure": {"cell": {"a": 6.772, "c": 10.409}, "sites": [["K", "4d", 0, 0.5, 0.25], ["V", "2a", 0, 0, 0], ["Br", "4e", 0, 0, 0.2422], ["Cl", "8h", 0.1903, 0.2813, 0]], "relaxed_in": "r²SCAN+U+rVV10 (U = 1 eV on V)", "starting_structure": "a calculated one, made by putting other elements into a structure from the Materials Project or the Crystallography Open Database and relaxing it with the learned potential PET-OMat"}, "ground_state": {"method": "r²SCAN+U+rVV10", "program": "dft", "energy_above_hull_meV_per_atom": 12, "magnetic_order": "ferromagnetic", "kind_of_order_is_decided_in_this_method": false}, "notes_on_the_results": {"notes": ["Among the atoms of Cl, Vzz lies along 2 different directions.", "By Löwdin's projections, Cl's p orbital along the axis of Vzz holds 1.70 electrons, and the two across it 1.89 each on average. These counts move charge from anions to cations, so they compare only between sites with like neighbours, and to about 0.03 electron. In our tests an imbalance of under 0.2 electron followed the gradient poorly.", "The remaining notes are on the crystal's structure and ground state.", "The crystal's relaxation moved far from the starting structure.", "The crystal's relaxation began in space group Fmmm with 9 atoms in the primitive cell, and didn't keep that symmetry.", "The magnetic order is undecided, since the lowest states are too close to rank with confidence.", "The gap depends on the order: in r²SCAN+U+rVV10 and on the same k-points, another state, with opposed spins and no net moment, has a gap that is 0.22 eV wider.", "The electrons with a U may settle in several states, and this is the lowest that a search found in this cell."]}, "run_times": {"this_property": ["r²SCAN+U+rVV10 single point with electric field gradients (9 atoms, 180 k-points, spin-polarised): 23 s on 16 vCPUs (Intel Xeon).", "r²SCAN+U+rVV10 single point (9 atoms, 180 k-points, spin-polarised): 28 s on 16 vCPUs (Intel Xeon).", "Together these used 14 vCPU-minutes."]}}